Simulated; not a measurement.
{"material": "amorphous SiO₂/largely crystalline HfO₂ with an oxide layer of 75% Pa and 25% B", "family": "dipole layers between amorphous silica and largely crystalline hafnia", "design": {"dopant": "B", "codopant": "Pa", "share": 75}, "added_cations_1e14_per_cm2": {"B": 1.81, "Pa": 5.44}, "method": "Learned potentials made this structure. NEP89 quenched the two films, and PET-MAD relaxed them, and then, with every mass set to 25 u, melted the middle of the stack at 5000 K, held it at 3200 K for 4.5 ps, cooled it to 1400 K in 9 ps and then to 100 K, and relaxed it. r²SCAN at 500 eV (PAW, Γ point, dipole correction) then relaxed it for up to 12 steps, towards 0.12 eV/Å. Atoms tagged 0 stayed where the potentials put them, and those tagged 2 moved as one body. The undoped stacks' and crystalline oxides' values were calculated beforehand in the DFT code, with the same PAW files. A threshold shift is the vacuum step of a blank, which is the same stack with a layer of HfO₂, less this stack's.", "check_against_measurements": "This method missed its check: for six elements, differences between mean shifts were 0.32 V off, where 0.25 was allowed and predicting no change gives 0.44. That supports a large change's direction, and not its size. The other quantities are unchecked. No measured shift was compared for B. No measured shift was compared for Pa.", "limits": "There is no silicon channel, gate metal or fixed charge, and the layer was put at the interface by hand. The potentials have no explicit long-range electrostatics. PET-MAD's energies favour large dipoles more than r²SCAN's do, so it probably exaggerates differences between layers. The slab's free faces can set its gap. The melt's height is fixed by an assumed volume for each oxide, which the added thickness mostly repeats.", "note": "This is one small glass. Its step scatters from glass to glass by 0.6 to 1.2 V, depending on the layer, so only the mean of many is a prediction. A state's shares are as the DFT code divides it among the atoms, and another division would give other shares.", "zero_of_the_shifts": "The blank only adds HfO₂ to HfO₂, which should shift nothing, yet its vacuum step lies 0.26 ± 0.05 V from that of the stack with no layer, for an unknown cause. So the zero of these shifts is unsure by about that much, and those from the blank were mostly more negative than the measured ones. This layer's mean shift is negative from the blank and positive from the stack with no layer, so the calculation doesn't show which way it moves a threshold.", "threshold_shift_of_all_cells_V": {"mean": -0.244, "standard_error": 0.064, "cells": 126, "mean_from_the_stack_with_no_layer": 0.022}, "r2SCAN": {"vacuum_step_hafnia_less_silica_eV": -0.992, "slab_gap_eV": 3.131, "highest_filled_state_shares": {"O": 0.95, "Si": 0.0, "Hf": 0.05, "Pa": 0.01, "B": 0.0}, "lowest_empty_state_shares": {"O": 0.13, "Si": 0.0, "Hf": 0.01, "Pa": 0.86, "B": 0.0}, "threshold_shift_V": -0.635, "largest_force_left_eV_per_angstrom": 0.146, "dopants": {"B": {"effective_coordination_number": 2.99, "oxygen_bond_angstrom": 1.368, "share_of_its_oxygens_on_Si": 0.17, "share_of_its_oxygens_on_Hf": 0.67}, "Pa": {"effective_coordination_number": 5.39, "oxygen_bond_angstrom": 2.167, "share_of_its_oxygens_on_Si": 0.35, "share_of_its_oxygens_on_Hf": 0.54}}, "Si_O_Si_bridges": 43, "oxygens_on_one_Si": 10, "O_O_bonds": 0}, "structure_from_the_learned_potentials": {"cell_angstrom": [10.5, 10.5, 30.0], "elements": "O O O Si O Si Si Si O O O O O O Si O Si Si O O O O O O Si O Si O O Si Si Si O Si O O O Si Si O O O O O O O O Si O O O Si O Si O O O O O O Si O Si O Si O Si O Si O Si O O O O O O O Hf O O O O O O Hf Hf Hf O Hf O Hf O O Hf O O O O O O O O O O Hf O O Hf O O O O Hf O Hf Hf O O O O Hf O Hf O O Hf O O O Hf Hf O O Hf Hf Hf Hf O Hf Hf O O Hf Pa Pa O B Pa O O O O O Pa Pa O O O O O Pa O B O O O O O O", "tags": "10100011111111100111100011000101010111110011101110101110000000100111000011211211212212221111122212121121122211221111222221211221111121222221222111111111111111111111111111", "positions_angstrom": [[5.046, 7.886, 11.61], [4.009, 0.845, 6.023], [2.827, 1.17, 13.393], [4.506, 9.771, 6.138], [3.148, 3.468, 6.491], [2.521, 4.906, 7.087], [3.105, 4.848, 10.038], [9.103, 2.991, 9.524], [4.781, 10.151, 12.831], [9.447, 5.246, 11.57], [10.442, 1.961, 14.535], [2.376, 4.548, 19.448], [1.586, 5.161, 10.596], [8.353, 6.718, 13.454], [7.111, 2.038, 11.346], [4.399, 2.02, 8.383], [7.486, 9.611, 6.33], [4.197, 1.996, 10.022], [1.105, 7.255, 13.148], [3.443, 0.741, 10.729], [8.066, 0.776, 10.98], [7.993, 0.663, 6.188], [10.472, 0.589, 6.573], [8.596, 8.468, 5.915], [5.712, 8.824, 12.733], [6.992, 6.197, 11.096], [9.773, 7.464, 6.471], [3.448, 8.718, 5.427], [9.188, 4.302, 8.601], [3.324, 0.131, 12.246], [3.411, 1.947, 7.086], [8.011, 5.652, 12.268], [0.634, 7.739, 5.582], [0.475, 3.505, 14.308], [2.069, 1.305, 7.744], [2.341, 9.369, 12.127], [10.315, 9.526, 12.812], [7.595, 9.755, 10.81], [0.327, 4.387, 11.336], [7.855, 3.216, 10.531], [2.666, 6.396, 6.379], [0.243, 10.16, 8.968], [8.694, 8.865, 10.06], [3.306, 3.288, 10.375], [0.825, 3.885, 12.788], [9.349, 5.873, 6.398], [6.143, 9.818, 10.043], [0.956, 8.541, 12.177], [0.566, 8.105, 10.637], [8.902, 1.745, 8.467], [5.62, 2.064, 10.776], [9.834, 4.478, 7.112], [4.35, 5.649, 10.683], [6.594, 3.262, 13.941], [10.447, 3.056, 10.44], [1.863, 9.152, 7.267], [10.144, 7.732, 8.048], [6.03, 9.548, 5.557], [9.42, 3.087, 6.307], [0.948, 4.583, 7.261], [9.185, 1.55, 6.866], [3.348, 5.159, 8.444], [5.536, 6.742, 10.593], [7.209, 9.273, 7.892], [2.166, 7.961, 6.153], [7.127, 3.103, 15.464], [10.176, 8.686, 9.409], [7.139, 4.525, 13.077], [1.078, 0.036, 7.628], [4.611, 9.432, 7.736], [5.838, 8.989, 8.69], [5.655, 7.423, 9.079], [10.182, 5.93, 19.692], [6.014, 9.797, 18.859], [1.67, 4.328, 24.521], [8.572, 0.904, 16.385], [8.214, 7.63, 20.1], [4.109, 0.819, 24.57], [6.978, 9.975, 17.021], [8.369, 4.527, 20.402], [1.705, 2.582, 22.564], [8.317, 0.735, 20.734], [1.669, 0.828, 24.517], [6.922, 7.823, 24.521], [0.592, 0.781, 20.909], [5.547, 4.323, 23.047], [0.298, 4.325, 23.045], [8.215, 6.072, 24.145], [0.194, 4.093, 20.944], [7.106, 2.598, 20.424], [8.065, 9.17, 15.272], [1.785, 6.356, 20.298], [3.181, 9.905, 18.745], [4.112, 4.321, 24.571], [5.546, 0.821, 23.048], [9.36, 0.824, 24.573], [0.386, 9.545, 15.817], [1.707, 9.573, 22.563], [5.851, 8.059, 14.122], [9.362, 4.323, 24.571], [3.815, 5.992, 16.897], [0.49, 8.032, 20.841], [9.678, 2.576, 22.755], [0.122, 4.351, 17.485], [0.651, 2.069, 18.683], [8.213, 9.571, 24.146], [9.683, 9.576, 22.757], [4.43, 2.571, 22.758], [7.176, 9.451, 20.429], [7.839, 4.781, 17.306], [6.957, 6.074, 22.562], [9.681, 6.074, 22.752], [6.333, 8.082, 16.708], [4.552, 7.353, 15.5], [5.878, 7.852, 20.98], [9.744, 0.754, 19.311], [8.212, 2.573, 24.148], [4.432, 9.57, 22.755], [6.958, 9.568, 22.564], [6.921, 4.325, 24.518], [1.671, 7.822, 24.515], [4.71, 0.85, 18.952], [1.708, 6.07, 22.559], [9.845, 7.844, 18.881], [5.773, 5.786, 18.785], [4.432, 6.071, 22.755], [0.296, 0.827, 23.048], [3.192, 1.441, 20.185], [2.298, 0.942, 16.475], [3.015, 7.826, 20.566], [2.003, 9.536, 20.418], [1.693, 2.681, 20.222], [9.363, 7.822, 24.568], [4.976, 3.134, 14.148], [0.298, 7.822, 23.043], [5.55, 7.821, 23.048], [2.962, 6.07, 24.143], [2.962, 2.573, 24.146], [4.112, 7.82, 24.572], [6.794, 6.098, 20.459], [2.963, 9.57, 24.145], [6.955, 2.572, 22.565], [6.918, 0.822, 24.518], [1.998, 9.587, 17.091], [9.582, 10.476, 14.579], [3.552, 1.976, 15.263], [1.86, 3.6, 15.176], [9.691, 4.835, 20.309], [1.914, 5.179, 17.071], [0.585, 9.6, 18.805], [3.802, 3.315, 16.959], [3.418, 8.829, 16.061], [7.124, 2.032, 12.978], [9.186, 7.238, 17.097], [5.681, 4.413, 17.296], [9.025, 3.116, 16.722], [1.427, 7.079, 18.336], [6.026, 5.732, 15.544], [8.464, 2.323, 18.741], [5.376, 0.716, 16.83], [8.527, 9.664, 18.59], [7.882, 6.933, 15.528], [5.789, 0.889, 20.817], [1.904, 6.812, 14.199], [9.719, 4.312, 14.965], [5.8, 2.667, 18.826], [1.3, 6.381, 15.363], [3.257, 6.781, 14.102], [5.931, 4.269, 21.001], [7.239, 9.228, 12.3]]}, "structure_after_r2SCAN": {"cell_angstrom": [10.5, 10.5, 30.0], "elements": "O O O Si O Si Si Si O O O O O O Si O Si Si O O O O O O Si O Si O O Si Si Si O Si O O O Si Si O O O O O O O O Si O O O Si O Si O O O O O O Si O Si O Si O Si O Si O Si O O O O O O O Hf O O O O O O Hf Hf Hf O Hf O Hf O O Hf O O O O O O O O O O Hf O O Hf O O O O Hf O Hf Hf O O O O Hf O Hf O O Hf O O O Hf Hf O O Hf Hf Hf Hf O Hf Hf O O Hf Pa Pa O B Pa O O O O O Pa Pa O O O O O Pa O B O O O O O O", "tags": "10100011111111100111100011000101010111110011101110101110000000100111000011211211212212221111122212121121122211221111222221211221111121222221222111111111111111111111111111", "positions_angstrom": [[5.076, 7.882, 11.573], [4.009, 0.845, 6.023], [2.817, 1.151, 13.278], [4.506, 9.771, 6.138], [3.148, 3.468, 6.491], [2.521, 4.906, 7.087], [3.122, 4.854, 10.026], [9.116, 2.989, 9.516], [4.799, 10.182, 12.727], [9.468, 5.247, 11.534], [10.574, 1.817, 13.975], [2.188, 4.801, 19.207], [1.587, 5.213, 10.478], [8.33, 6.716, 13.405], [7.113, 2.038, 11.311], [4.399, 2.02, 8.383], [7.486, 9.611, 6.33], [4.192, 2.006, 10.006], [1.139, 7.178, 12.951], [3.439, 0.72, 10.642], [8.091, 0.792, 10.947], [7.993, 0.663, 6.188], [10.472, 0.589, 6.573], [8.596, 8.468, 5.915], [5.735, 8.865, 12.649], [7.027, 6.2, 11.033], [9.773, 7.464, 6.471], [3.448, 8.718, 5.427], [9.188, 4.302, 8.601], [3.324, 0.109, 12.15], [3.411, 1.947, 7.086], [8.027, 5.654, 12.213], [0.634, 7.739, 5.582], [0.521, 3.384, 14.064], [2.069, 1.305, 7.744], [2.381, 9.318, 12.04], [10.327, 9.46, 12.678], [7.62, 9.771, 10.766], [0.363, 4.435, 11.247], [7.864, 3.221, 10.518], [2.666, 6.396, 6.379], [0.243, 10.16, 8.968], [8.709, 8.859, 10.042], [3.299, 3.292, 10.378], [0.995, 3.996, 12.662], [9.349, 5.873, 6.398], [6.156, 9.838, 10.026], [0.988, 8.506, 12.054], [0.615, 8.059, 10.531], [8.902, 1.745, 8.467], [5.616, 2.07, 10.763], [9.834, 4.478, 7.112], [4.383, 5.624, 10.678], [6.554, 3.282, 13.854], [10.468, 3.064, 10.419], [1.863, 9.152, 7.267], [10.144, 7.732, 8.048], [6.03, 9.548, 5.557], [9.42, 3.087, 6.307], [0.948, 4.583, 7.261], [9.185, 1.55, 6.866], [3.348, 5.159, 8.444], [5.557, 6.725, 10.571], [7.209, 9.273, 7.892], [2.166, 7.961, 6.153], [7.09, 3.188, 15.382], [10.179, 8.685, 9.379], [7.13, 4.508, 12.973], [1.078, 0.036, 7.628], [4.611, 9.432, 7.736], [5.838, 8.989, 8.69], [5.655, 7.423, 9.079], [10.04, 6.233, 19.407], [5.865, 10.119, 18.541], [1.429, 4.622, 24.207], [8.684, 1.094, 16.213], [8.023, 7.903, 19.836], [3.868, 1.112, 24.257], [6.902, 10.175, 16.748], [8.173, 4.852, 20.067], [1.464, 2.875, 22.251], [8.075, 1.012, 20.406], [1.428, 1.121, 24.204], [6.681, 8.116, 24.208], [0.331, 1.118, 20.594], [5.306, 4.616, 22.734], [0.058, 4.618, 22.732], [7.974, 6.365, 23.832], [-0.042, 4.348, 20.629], [6.858, 2.869, 20.132], [7.996, 9.34, 15.107], [1.642, 6.697, 20.028], [3.111, 9.975, 18.532], [3.871, 4.614, 24.258], [5.305, 1.114, 22.735], [9.119, 1.117, 24.26], [0.394, 9.635, 15.594], [1.466, 9.866, 22.25], [5.864, 8.141, 14.055], [9.122, 4.616, 24.258], [3.804, 6.041, 16.716], [0.316, 8.324, 20.541], [9.437, 2.869, 22.442], [0.008, 4.775, 17.188], [0.354, 2.448, 18.357], [7.972, 9.864, 23.833], [9.442, 9.87, 22.444], [4.189, 2.864, 22.444], [6.958, 9.698, 20.143], [7.818, 5.078, 16.876], [6.716, 6.367, 22.249], [9.44, 6.367, 22.438], [6.277, 8.251, 16.571], [4.469, 7.424, 15.312], [5.658, 8.128, 20.642], [9.518, 1.024, 18.998], [7.971, 2.866, 23.835], [4.191, 9.863, 22.442], [6.717, 9.861, 22.251], [6.68, 4.618, 24.205], [1.43, 8.115, 24.201], [4.466, 1.069, 18.653], [1.467, 6.363, 22.246], [9.684, 8.147, 18.661], [5.814, 5.908, 18.396], [4.191, 6.364, 22.442], [0.055, 1.12, 22.734], [2.863, 1.583, 19.852], [2.351, 0.923, 16.467], [2.825, 8.151, 20.418], [1.842, 9.881, 20.153], [1.436, 2.948, 19.953], [9.122, 8.114, 24.254], [4.949, 3.167, 14.107], [0.058, 8.116, 22.73], [5.309, 8.114, 22.735], [2.722, 6.364, 23.83], [2.721, 2.866, 23.833], [3.871, 8.114, 24.258], [6.599, 6.369, 20.145], [2.722, 9.863, 23.832], [6.714, 2.865, 22.252], [6.678, 1.115, 24.205], [1.906, 9.439, 16.941], [9.565, 10.526, 14.358], [3.514, 1.904, 15.168], [1.764, 3.483, 15.113], [9.501, 5.144, 19.995], [1.918, 5.195, 16.866], [0.421, 9.927, 18.55], [3.696, 3.423, 16.784], [3.355, 8.932, 15.781], [7.112, 2.018, 12.95], [9.184, 7.525, 16.86], [5.605, 4.495, 16.959], [9.02, 3.353, 16.587], [1.4, 7.465, 18.051], [5.946, 5.857, 15.301], [8.214, 2.636, 18.473], [5.275, 0.911, 16.44], [8.353, 9.889, 18.335], [7.776, 7.067, 15.447], [5.508, 1.161, 20.511], [1.962, 6.769, 13.971], [9.703, 4.098, 14.685], [5.583, 2.871, 18.539], [1.393, 6.352, 15.156], [3.314, 6.778, 13.854], [5.701, 4.551, 20.685], [7.269, 9.258, 12.257]]}, "run_times": ["melt and quench of 2 cells with the learned potential PET-MAD, 64 runs (170 atoms): 2,174 to 5,826 s each on 4 vCPUs (AMD EPYC, Intel Xeon).", "r²SCAN relaxation, 128 runs (170 atoms): 224 to 2,794 s each on 16 vCPUs (AMD EPYC, Intel Xeon).", "HSE06 single point, 4 runs (170 atoms): 547 to 1,471 s each on 16 vCPUs (AMD EPYC, Intel Xeon)."]}